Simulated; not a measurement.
{"material": "amorphous Ti₄₅Ni₃₂Ta₂₃", "family": "amorphous metals", "design": {"base": "Ti", "second": "Ta", "second_percent": 23, "third": "Ni", "third_percent": 32, "fourth": null, "fourth_percent": 0}, "nominal_atomic_percent": {"Ni": 32.0, "Ta": 23.0, "Ti": 45.0}, "method": "One cell of this glass, which learned potentials quenched from the melt and DFT then relaxed. One cell's values scatter about the glass's. So fast a quench leaves more disorder than a real glass has, and the composition may really crystallise or unmix. VASP then calculated the cells in r²SCAN at one k-point, without spin. A cell counts as relaxed if no force is over 0.15 eV/Å. For the moduli, our DFT code relaxed the atoms of this cell further, to a tolerance of 0.01 eV/Å, in r²SCAN at one k-point, at VASP's volume and with spin treated as in VASP. No atom moved by more than 0.13 Å. Our DFT code then relaxed the atoms again under each of six strains, at ±1%. A cell gives no moduli if an atom then moves by over 0.15 Å. One k-point is coarse for a metal, so a finer mesh could move the moduli either way. The moduli are Voigt's averages, an upper bound. Neighbours are counted within the mean of their solid-angle shells, and their means are over the atoms. The mean bond length averages each kind of bond's median. The formation energy is from the elements' crystals and molecules, whose runs had their own cutoff and k-meshes, with no correction.", "check_against_measurements": {"summary": "Against measurements on amorphous metals, this method's mean error, and its root-mean-square error in a change, were: density 3% high and 9% (31 cases); Young's modulus 9% low and 17% (58 cases, and 2 with no value). Over amorphous materials of all sorts, they were 1% high and 2% for 50 bond lengths, and 1% high and 13% for 53 coordination numbers. No formation energy or thermal conductivity was compared. Magnetisations were compared almost only for alloys rich in Fe, Co and Ni. The spins start parallel, so a dilute alloy can keep a moment here and really be no ferromagnet, as Co₄₅Y₅₅ did, with 0.12 T. Moduli for which DFT relaxed the atoms under strain, as here, weren't compared with measurements. In those that were, a learned potential proposed how the atoms shift, which relaxes them less fully, and so gives stiffer values. So this record's method is probably further below measured moduli, on average, than that comparison shows.", "properties": {"density": {"bar": "missed, with an error in a change of 9%, against a bar of 5.5% and 80% for predicting no change", "least_change_taken_as_resolved": "10%"}, "Young's modulus": {"bar": "unchecked", "least_change_taken_as_resolved": "22%"}}}, "atoms_in_the_cell": {"Ni": 33, "Ta": 24, "Ti": 46}, "density_g_per_cm3": 8.982, "youngs_modulus_gpa": 102.316, "mean_coordination": 12.466, "mean_bond_length_angstrom": 2.799, "formation_energy_ev_per_atom": -0.131, "bulk_modulus_gpa": 159.009, "shear_modulus_gpa": 36.732, "failures": [], "structure_from_the_learned_potential": {"cubic_cell_side_angstrom": 11.635, "positions_angstrom": {"Ni": [[8.436, 10.376, 5.869], [3.441, 6.17, 5.729], [10.019, 8.112, 3.545], [3.15, 4.064, 4.225], [5.837, 11.392, 8.814], [10.413, 1.55, 10.836], [3.774, 3.978, 1.771], [0.947, 4.983, 3.484], [9.29, 10.522, 2.731], [10.391, 4.37, 10.338], [0.635, 0.552, 0.962], [6.761, 11.399, 4.108], [5.108, 9.141, 9.415], [8.21, 0.611, 11.526], [2.832, 3.556, 6.85], [0.251, 2.891, 6.73], [2.456, 8.075, 6.996], [9.142, 2.518, 5.993], [9.164, 6.021, 11.608], [2.831, 7.178, 0.645], [4.18, 6.76, 10.226], [7.324, 4.993, 0.922], [7.88, 4.502, 9.773], [7.241, 7.458, 0.716], [3.155, 10.739, 0.321], [7.287, 3.265, 7.492], [8.781, 8.487, 10.729], [0.327, 1.496, 8.784], [4.304, 2.371, 5.3], [1.618, 5.046, 1.142], [4.852, 1.983, 10.043], [6.054, 11.093, 6.335], [11.558, 0.547, 3.727]], "Ta": [[2.263, 0.888, 7.167], [5.075, 10.625, 2.398], [0.145, 7.22, 7.73], [1.182, 7.763, 4.873], [2.789, 8.938, 2.749], [5.101, 1.689, 7.516], [5.507, 7.86, 2.629], [6.171, 6.785, 5.176], [8.017, 6.417, 2.925], [5.668, 0.117, 11.556], [2.37, 0.036, 2.6], [1.817, 1.92, 4.783], [4.786, 7.141, 7.76], [7.322, 5.899, 7.632], [5.816, 3.07, 0.465], [1.737, 10.503, 5.188], [1.43, 2.799, 2.303], [1.133, 9.234, 0.454], [0.585, 6.411, 10.864], [10.176, 10.78, 0.353], [11.143, 8.923, 9.951], [10.995, 0.583, 6.442], [7.967, 4.678, 5.206], [0.788, 10.109, 7.755]], "Ti": [[10.266, 1.692, 1.856], [2.423, 8.51, 9.608], [7.507, 10.201, 9.91], [9.729, 2.646, 8.512], [2.723, 5.693, 8.338], [7.499, 9.084, 4.11], [7.319, 1.813, 9.653], [10.622, 9.668, 5.308], [5.132, 4.466, 6.338], [3.251, 6.223, 3.224], [2.745, 2.697, 9.133], [0.653, 2.999, 11.182], [4.25, 8.679, 5.074], [9.465, 9.168, 7.855], [7.288, 1.062, 2.088], [5.1, 5.903, 0.725], [10.849, 3.125, 4.357], [6.707, 2.075, 5.044], [10.119, 4.938, 6.915], [3.11, 4.523, 11.01], [8.739, 3.199, 0.073], [3.889, 10.137, 7.347], [0.086, 9.865, 2.822], [5.399, 4.413, 9.281], [4.448, 1.891, 2.813], [3.494, 11.407, 9.591], [10.04, 8.024, 1.059], [9.953, 11.531, 9.181], [8.022, 0.574, 7.309], [6.75, 7.082, 10.06], [8.941, 7.321, 5.882], [6.718, 8.883, 7.205], [0.706, 7.072, 2.191], [9.603, 6.518, 9.276], [0.937, 11.484, 10.355], [3.096, 1.64, 0.24], [8.397, 3.436, 2.86], [4.735, 8.882, 0.105], [4.219, 11.624, 4.908], [7.427, 9.823, 1.215], [9.12, 0.715, 4.31], [0.487, 4.42, 8.658], [10.518, 5.898, 4.245], [5.74, 4.487, 3.365], [10.72, 4.625, 1.532], [1.193, 5.065, 5.855]]}}, "structure_relaxed_by_dft": {"cubic_cell_side_angstrom": 11.618, "positions_angstrom": {"Ni": [[8.481, 10.356, 5.84], [3.479, 6.197, 5.627], [10.071, 8.104, 3.616], [3.254, 4.094, 4.227], [5.704, 11.426, 8.754], [10.373, 1.563, 10.776], [3.73, 3.978, 1.733], [0.974, 4.929, 3.492], [9.264, 10.513, 2.779], [10.326, 4.32, 10.387], [0.595, 0.487, 0.988], [6.792, 11.353, 4.055], [5.082, 9.157, 9.404], [8.173, 0.599, 11.416], [2.938, 3.61, 6.854], [0.444, 2.896, 6.848], [2.481, 8.031, 6.957], [9.11, 2.525, 6.0], [9.193, 6.067, 0.008], [2.902, 7.11, 0.741], [4.175, 6.787, 10.215], [7.33, 5.012, 0.895], [7.769, 4.518, 9.829], [7.276, 7.493, 0.773], [3.028, 10.75, 0.31], [7.347, 3.333, 7.534], [8.712, 8.585, 10.689], [0.46, 1.402, 8.815], [4.33, 2.344, 5.296], [1.574, 5.038, 1.157], [4.74, 1.932, 9.959], [6.072, 11.082, 6.305], [11.554, 0.552, 3.723]], "Ta": [[2.41, 0.871, 7.115], [5.048, 10.615, 2.371], [0.053, 7.19, 7.636], [1.171, 7.777, 4.886], [2.771, 8.924, 2.742], [5.227, 1.825, 7.506], [5.498, 7.819, 2.542], [6.178, 6.786, 5.083], [8.106, 6.344, 2.921], [5.585, 0.091, 11.495], [2.398, 0.05, 2.607], [1.879, 1.975, 4.77], [4.769, 7.123, 7.735], [7.275, 5.967, 7.622], [5.807, 3.036, 0.412], [1.769, 10.507, 5.213], [1.414, 2.756, 2.279], [1.065, 9.131, 0.463], [0.513, 6.393, 10.927], [10.097, 10.781, 0.365], [11.063, 8.848, 9.948], [11.091, 0.652, 6.424], [7.95, 4.685, 5.231], [0.837, 10.047, 7.776]], "Ti": [[10.261, 1.737, 1.856], [2.405, 8.425, 9.588], [7.418, 10.237, 9.784], [9.787, 2.563, 8.51], [2.739, 5.678, 8.31], [7.524, 9.039, 4.031], [7.298, 1.851, 9.63], [10.648, 9.678, 5.362], [5.155, 4.497, 6.293], [3.212, 6.202, 3.157], [2.675, 2.761, 9.059], [0.608, 2.992, 11.206], [4.309, 8.683, 5.017], [9.358, 9.074, 7.876], [7.264, 1.086, 2.01], [5.144, 5.852, 0.677], [10.84, 3.106, 4.412], [6.722, 2.053, 5.067], [10.111, 4.916, 6.938], [3.09, 4.521, 11.002], [8.672, 3.162, 0.112], [3.9, 10.039, 7.326], [0.057, 9.92, 2.813], [5.37, 4.381, 9.263], [4.479, 1.938, 2.815], [3.375, 11.278, 9.582], [9.944, 8.076, 1.136], [9.975, 11.406, 9.113], [8.049, 0.543, 7.305], [6.719, 7.129, 10.076], [8.918, 7.304, 5.862], [6.693, 8.85, 7.098], [0.612, 7.023, 2.229], [9.561, 6.44, 9.288], [0.825, 11.371, 10.385], [3.07, 1.658, 0.215], [8.379, 3.368, 2.907], [4.617, 8.899, 0.1], [4.26, 11.609, 4.89], [7.372, 9.865, 1.174], [9.101, 0.75, 4.302], [0.457, 4.509, 8.719], [10.561, 5.902, 4.355], [5.78, 4.515, 3.294], [10.644, 4.612, 1.568], [1.243, 5.051, 5.863]]}}, "run_times": ["tight r²SCAN relaxation in our DFT code, 6 runs (97 to 103 atoms): 53 to 169 s each on 16 vCPUs (AMD EPYC).", "r²SCAN relaxations in our DFT code at a strain of each sign, 27 runs (97 to 103 atoms): 99 to 265 s each on 16 vCPUs (AMD EPYC, Intel Xeon)."]}